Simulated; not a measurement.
{"material": "amorphous La₀.₉Ti₀.₁O₁.₅₅ on GaP", "family": "amorphous insulators on silicon, germanium and other cubic channels", "design": {"channel": "GaP", "host": "La", "guest": "Ti", "share": 0.1, "nitrogen": 0}, "what": "one cell of amorphous La₀.₉Ti₀.₁O₁.₅₅", "formula": "La32Ti4O56", "method": "Quenched from the melt with the learned potential PET-MAD, which also gave the vibrations, and relaxed with its cell in r²SCAN (our DFT code). The gap with vibrations is from one snapshot, so its difference from the gap at rest is noisy. A gap is at Γ. It passes over one filled level for every 20 anions, and up to as many empty ones that are spread over fewer than ten atoms. The optical permittivity is from r²SCAN in VASP.", "check_against_measurements": {"summary": "This method failed its check, against internal photoemission from one group on 12 channels and photoemission from seven groups on silicon. Between channels, a change in the insulator's conduction edge over the channel's valence edge was 0.68 eV off (root mean square), where 0.5 was allowed and predicting no change gives 0.70. A change of insulator was 0.69 eV off for electrons, against 0.64, and 0.87 for holes, against 0.92. Without silica, both were about twice as far off as predicting no change. Against internal photoemission, the conduction edges of insulators other than silica lay 0.5 eV too low on silicon, on average, and 0.5 eV too high on germanium. Barriers for holes were 0.7 eV too high on average, and Al₂O₃'s and HfO₂'s on silicon 0.9 to 2.3 eV too high. Nine of the alloy channels weren't compared, SiGe among them. The channel's gap, which the barrier for electrons subtracts, is unchecked, as are the density, the permittivity and the bonds.", "properties": {}}, "caveats": ["By our own rule, a cell is partly crystallised if its cations' strongest Bragg peak is over half a perfect crystal's. Glassy ones have 0.15 to 0.4 of it, and some lie between.", "The hybrid's gaps of these glasses can miss those of real films by about 2 eV either way. Silica's is 9.9 eV against a measured 8.9 (Afanas'ev and Stesmans, 2000)."], "quench_ps": 14.1, "partly_crystallised": false, "density_g_cm3": 6.016, "optical_permittivity_zz": 4.348, "gap_ev": {"r2scan": 3.795, "hse06": 4.812, "dielectric_dependent_pbe0": 5.379, "dielectric_dependent_pbe0_with_vibrations": 5.077}, "cations": {"La": {"anions_around": 6.688, "median_bond_angstrom": 2.473}, "Ti": {"anions_around": 4.5, "median_bond_angstrom": 1.844}}, "largest_force_left_ev_angstrom": 0.024, "structure_from_learned_potential": {"lattice_angstrom": [[11.454, 0.0, 0.0], [0.0, 11.454, 0.0], [0.0, 0.0, 11.454]], "sites_fractional": [["La", 0.6314, 0.5817, 0.98], ["O", 0.306, 0.0019, 0.8774], ["O", 0.6411, 0.4858, 0.1797], ["La", 0.1766, 0.8948, 0.0017], ["La", 0.7862, 0.3398, 0.1528], ["O", 0.8091, 0.4559, 0.3997], ["La", 0.5962, 0.0831, 0.3186], ["O", 0.8526, 0.0816, 0.7843], ["O", 0.432, 0.9506, 0.3679], ["O", 0.4251, 0.2015, 0.6007], ["O", 0.6567, 0.9757, 0.5134], ["La", 0.0495, 0.7731, 0.2385], ["O", 0.1142, 0.7054, 0.0516], ["O", 0.9393, 0.1876, 0.2669], ["La", 0.0303, 0.5623, 0.4723], ["La", 0.4605, 0.3751, 0.1622], ["O", 0.7333, 0.9104, 0.2798], ["La", 0.4734, 0.3823, 0.7732], ["La", 0.0816, 0.3859, 0.2158], ["O", 0.2724, 0.305, 0.7756], ["O", 0.7586, 0.9616, 0.0112], ["La", 0.1065, 0.432, 0.7384], ["O", 0.2403, 0.8908, 0.2109], ["O", 0.6098, 0.242, 0.82], ["O", 0.9193, 0.714, 0.3864], ["O", 0.9758, 0.2754, 0.6682], ["O", 0.8653, 0.7469, 0.1351], ["La", 0.234, 0.9148, 0.4485], ["La", 0.438, 0.8133, 0.1899], ["La", 0.5949, 0.1189, 0.9882], ["La", 0.8555, 0.9092, 0.4659], ["Ti", 0.9803, 0.1132, 0.6927], ["O", 0.9328, 0.5121, 0.1789], ["O", 0.1588, 0.5828, 0.2996], ["La", 0.8807, 0.2773, 0.4737], ["O", 0.4719, 0.4897, 0.6056], ["O", 0.5063, 0.9952, 0.1325], ["La", 0.0545, 0.7792, 0.7104], ["La", 0.3299, 0.0937, 0.1986], ["La", 0.3244, 0.6327, 0.6064], ["O", 0.3897, 0.4535, 0.3665], ["O", 0.8897, 0.0904, 0.5552], ["O", 0.3862, 0.607, 0.1752], ["La", 0.7899, 0.3339, 0.8179], ["O", 0.6288, 0.7541, 0.1156], ["O", 0.0089, 0.9624, 0.1418], ["O", 0.5838, 0.9954, 0.8082], ["O", 0.7199, 0.3443, 0.6198], ["O", 0.2087, 0.48, 0.5662], ["La", 0.626, 0.1413, 0.6329], ["La", 0.7634, 0.6218, 0.2916], ["Ti", 0.3185, 0.5851, 0.3136], ["O", 0.3568, 0.7786, 0.9913], ["O", 0.7844, 0.6922, 0.8748], ["O", 0.6511, 0.4946, 0.7986], ["O", 0.2564, 0.4024, 0.125], ["O", 0.9638, 0.5726, 0.6763], ["La", 0.269, 0.0999, 0.7172], ["La", 0.218, 0.2651, 0.9686], ["La", 0.7432, 0.6178, 0.6689], ["La", 0.9414, 0.6043, 0.9892], ["O", 0.0072, 0.8825, 0.8793], ["O", 0.146, 0.739, 0.5286], ["O", 0.3592, 0.8734, 0.6266], ["O", 0.2199, 0.634, 0.7807], ["O", 0.4008, 0.2144, 0.0367], ["O", 0.595, 0.7618, 0.7058], ["O", 0.133, 0.1513, 0.1205], ["O", 0.0346, 0.9466, 0.366], ["O", 0.075, 0.3624, 0.4106], ["O", 0.0938, 0.4485, 0.9417], ["La", 0.9429, 0.0758, 0.9803], ["La", 0.2902, 0.2991, 0.462], ["La", 0.7624, 0.8836, 0.8088], ["Ti", 0.0519, 0.0747, 0.2597], ["O", 0.1881, 0.1186, 0.3541], ["O", 0.6513, 0.6475, 0.4678], ["O", 0.0837, 0.1447, 0.8355], ["O", 0.1027, 0.0073, 0.6363], ["O", 0.6742, 0.225, 0.4316], ["O", 0.8013, 0.2159, 0.9921], ["La", 0.5368, 0.8198, 0.5094], ["La", 0.6036, 0.4217, 0.4653], ["O", 0.8628, 0.809, 0.6446], ["La", 0.4426, 0.8555, 0.8184], ["O", 0.7959, 0.4582, 0.9833], ["La", 0.2709, 0.5835, 0.9912], ["Ti", 0.7492, 0.8562, 0.1311], ["O", 0.6208, 0.2288, 0.165], ["O", 0.4171, 0.2262, 0.3171], ["O", 0.3669, 0.712, 0.3981], ["O", 0.4504, 0.4793, 0.9566]]}, "structure_after_r2scan": {"lattice_angstrom": [[11.296, 0.145, 0.263], [0.145, 11.419, -0.017], [0.263, -0.017, 11.847]], "sites_fractional": [["La", 0.6299, 0.6007, 0.943], ["O", 0.3077, 0.009, 0.8798], ["O", 0.6307, 0.4625, 0.2629], ["La", 0.1807, 0.8919, 0.9963], ["La", 0.7768, 0.3238, 0.1691], ["O", 0.807, 0.4921, 0.4651], ["La", 0.596, 0.0881, 0.3118], ["O", 0.8521, 0.0894, 0.7846], ["O", 0.4135, 0.961, 0.3621], ["O", 0.4154, 0.2288, 0.5876], ["O", 0.6441, 0.9942, 0.499], ["La", 0.0511, 0.7755, 0.2341], ["O", 0.1128, 0.7009, 0.0458], ["O", 0.9446, 0.1985, 0.2625], ["La", 0.025, 0.5644, 0.4802], ["La", 0.4604, 0.377, 0.1586], ["O", 0.7264, 0.9112, 0.2738], ["La", 0.4913, 0.3842, 0.7508], ["La", 0.0844, 0.3758, 0.2283], ["O", 0.2898, 0.3119, 0.7888], ["O", 0.7632, 0.9527, 0.0134], ["La", 0.1097, 0.4189, 0.7412], ["O", 0.2394, 0.8938, 0.1901], ["O", 0.614, 0.2413, 0.8263], ["O", 0.9263, 0.714, 0.3834], ["O", 0.9582, 0.2853, 0.6682], ["O", 0.867, 0.7376, 0.1503], ["La", 0.2058, 0.9309, 0.4612], ["La", 0.4361, 0.8073, 0.1782], ["La", 0.5931, 0.1129, 0.9867], ["La", 0.8396, 0.8926, 0.4667], ["Ti", 0.983, 0.1286, 0.6885], ["O", 0.9179, 0.4851, 0.201], ["O", 0.1523, 0.5863, 0.3034], ["La", 0.8753, 0.2789, 0.4728], ["O", 0.508, 0.5284, 0.5983], ["O", 0.5098, 0.9885, 0.1327], ["La", 0.0397, 0.7435, 0.7329], ["La", 0.3306, 0.0913, 0.1981], ["La", 0.3203, 0.6295, 0.5982], ["O", 0.372, 0.4536, 0.3689], ["O", 0.8806, 0.0897, 0.564], ["O", 0.3834, 0.6009, 0.171], ["La", 0.794, 0.3318, 0.836], ["O", 0.6335, 0.7435, 0.1135], ["O", 0.9989, 0.9631, 0.1385], ["O", 0.5914, 0.9881, 0.8067], ["O", 0.688, 0.3057, 0.6019], ["O", 0.2123, 0.47, 0.5721], ["La", 0.6701, 0.1177, 0.6562], ["La", 0.7608, 0.6174, 0.3081], ["Ti", 0.3135, 0.5869, 0.31], ["O", 0.3646, 0.7713, 0.9831], ["O", 0.8312, 0.6867, 0.886], ["O", 0.6748, 0.4851, 0.7834], ["O", 0.2545, 0.4, 0.1196], ["O", 0.9648, 0.5595, 0.6772], ["La", 0.2856, 0.1119, 0.7177], ["La", 0.2248, 0.2617, 0.9702], ["La", 0.7348, 0.6108, 0.6374], ["La", 0.9381, 0.5837, 0.014], ["O", 0.0171, 0.8944, 0.8675], ["O", 0.1385, 0.7484, 0.5511], ["O", 0.3622, 0.8806, 0.6293], ["O", 0.2217, 0.6244, 0.7772], ["O", 0.4022, 0.21, 0.0415], ["O", 0.6113, 0.7348, 0.7803], ["O", 0.1347, 0.1419, 0.1119], ["O", 0.0263, 0.9488, 0.3606], ["O", 0.0658, 0.3649, 0.4183], ["O", 0.0896, 0.4442, 0.9391], ["La", 0.947, 0.0713, 0.9712], ["La", 0.2747, 0.2873, 0.4577], ["La", 0.7727, 0.8683, 0.8223], ["Ti", 0.0464, 0.0736, 0.2481], ["O", 0.1767, 0.1241, 0.3387], ["O", 0.68, 0.7261, 0.4696], ["O", 0.0825, 0.1622, 0.8192], ["O", 0.1303, 0.0701, 0.6034], ["O", 0.7096, 0.243, 0.3674], ["O", 0.8075, 0.2132, 0.9973], ["La", 0.5137, 0.8455, 0.4881], ["La", 0.5794, 0.3896, 0.4503], ["O", 0.8551, 0.8036, 0.6451], ["La", 0.4432, 0.8537, 0.813], ["O", 0.7682, 0.46, 0.0027], ["La", 0.2737, 0.5765, 0.9821], ["Ti", 0.7497, 0.8495, 0.1334], ["O", 0.6103, 0.222, 0.1516], ["O", 0.4215, 0.2318, 0.3147], ["O", 0.3622, 0.7135, 0.3894], ["O", 0.4591, 0.4822, 0.9392]]}, "run_times": ["r²SCAN and HSE06 on the channel's crystal in our DFT code (8 atoms): 15 s on 16 vCPUs (AMD EPYC).", "melt, quench and vibrations of the glass with PET-MAD, 6 runs (92 atoms): 1,781 to 1,910 s each on 4 vCPUs (AMD EPYC).", "r²SCAN relaxation of the glass in our DFT code, 6 runs (92 atoms): 167 to 620 s each on 16 vCPUs (AMD EPYC).", "levels of the glass in our DFT code, once with HSE06 and twice with dielectric-dependent PBE0, 6 runs (92 atoms): 241 to 458 s each on 16 vCPUs (AMD EPYC, Intel Xeon).", "melt and quench of the insulator on the channel with PET-MAD, 10 runs (207 atoms): 588 to 1,758 s each on 16 vCPUs (AMD EPYC, Intel Xeon).", "r²SCAN relaxation of the stack in our DFT code, 10 runs (207 atoms): 202 to 767 s each on 16 vCPUs (AMD EPYC, Intel Xeon)."]}